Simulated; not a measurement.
{"formula": "Cs3HICl", "space_group": "P2_1/m", "property": "orbital make-up of the electronic states", "method": {"name": "r²SCAN+rVV10, with Löwdin's projections of the states", "program": "our DFT code", "known_error": "In our tests on 61 crystals, our DFT code and VASP agreed within 0.05 eV on a centre and 1 point on a share nine times in ten, but another choice of orbitals often changes a share by 10 to 60% of itself, and typically moves a centre by 0.1 eV, or by 0.3 for an early metal's d and 0.7 for a metal's p."}, "notes": ["Our DFT code projects the states on free atoms' orbitals, made orthogonal by Löwdin's method, and our own script averages over energy, so counts and shares are approximate.", "A shell's centre is the mean energy of the middle 80% of its filled states, over all its element's atoms, and its marks are the means around their 10% and 90% points. Its count includes its share of the bonds, so a formally empty shell has one too.", "Energies are from the valence-band top, and states are counted down to −12 eV, or −17 for Cs 5p, I 5p and Cl 3p. A shell may have gaps between its marks, so its centre is a mean and needn't be a level. Weight in a distant band can pull a mark far out, and the centre too.", "The shares of the highest filled and the lowest empty state are means over any states that are degenerate with them. Those within 0.3 eV can differ, since a flatter band nearby can outweigh that state.", "The empty d shell of Cs isn't projected on, so the other atoms' shares take in part of that weight.", "These states are calculated without spin–orbit coupling, which would split Cs 5p and I 5p.", "The remaining notes are on the crystal's structure and ground state.", "The gap in r²SCAN+rVV10 is typically 20 to 30% too narrow, by our tests."], "caution": "Some of these results are doubtful; see the notes after them.", "values": {"filled_shells": {"Cs 5p": {"electrons_per_atom": 6.0, "centre_eV": -8.4, "lower_mark_eV": -8.8, "upper_mark_eV": -7.9}, "H 1s": {"electrons_per_atom": 1.7, "centre_eV": -0.16, "lower_mark_eV": -1.2, "upper_mark_eV": 0.0}, "I 5p": {"electrons_per_atom": 5.7, "centre_eV": -2.0, "lower_mark_eV": -2.2, "upper_mark_eV": -1.9}, "Cl 3p": {"electrons_per_atom": 5.8, "centre_eV": -2.91, "lower_mark_eV": -3.0, "upper_mark_eV": -2.8}}, "shares_within_0.3_eV_of_the_valence_band_top_percent": {"H 1s": 79, "I 5p": 2, "Cl 3p": 1, "the rest": 18}, "shares_within_0.3_eV_of_the_conduction_band_bottom_percent": {"H 1s": 3, "I 5p": 1, "the rest": 96}, "shares_of_the_highest_filled_state_percent": {"H 1s": 82, "Cl 3p": 1, "the rest": 16}, "shares_of_the_lowest_empty_state_percent": {"H 1s": 9, "I 5p": 1, "the rest": 90}}, "structure": {"cell": {"a": 8.434, "b": 5.433, "c": 10.903, "beta": 102.95}, "sites": [["Cs", "2e", 0.0465, 0.25, 0.1849], ["Cs", "2e", 0.5129, 0.25, 0.1429], ["Cs", "2e", 0.6954, 0.25, 0.5551], ["H", "2e", 0.377, 0.25, 0.3594], ["I", "2e", 0.1937, 0.25, 0.6867], ["Cl", "2e", 0.7504, 0.25, 0.9103]], "relaxed_in": "r²SCAN+rVV10", "starting_structure": "a calculated one from the Alexandria database"}, "ground_state": {"method": "r²SCAN+rVV10", "program": "our DFT code", "energy_above_hull_meV_per_atom": 43, "magnetic_order": "none"}, "notes_on_the_results": {"notes": ["The highest energy at which Cs 5p holds most of the states is −7.81 eV, and the next band begins 4.75 eV above that.", "The rest of the states lies in shells that aren't named, such as most elements' outer s, or in no orbital, as between the atoms. At the conduction-band bottom it is so large that the named shells are a poor description. Most metals' empty p shells aren't projected on, so their neighbours' counts and shares take in part of that weight.", "The remaining notes are on the crystal's structure and ground state.", "The crystal's relaxation moved far from the starting structure."]}, "run_times": {"this_property": ["Our DFT code, r²SCAN+rVV10 single point with density of states (12 atoms, 45 k-points, 420-point k-mesh for the density of states): 39 s on 16 vCPUs (Intel Xeon)."]}}